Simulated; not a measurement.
{"formula": "RbTlGeSeS2", "space_group": "C2/m", "property": "Bader charges", "method": {"name": "r²SCAN+rVV10, with Bader's analysis of the density", "program": "our DFT code", "known_error": "In our tests on over 100 crystals, our DFT code's and VASP's mean charges of an element differed by 0.01 e in the median, and by about 0.3 e at most, in perchlorates, where our DFT code's match a calculation with all the electrons."}, "notes": ["Sites are numbered by element in the order of the structure's list, and are given only where an element's atoms differ by 0.05 e or more.", "A Bader charge is not an oxidation state: in a salt it's usually smaller, and in an alloy it also counts how the atoms share the space.", "Our own script averages the atoms' charges, and gives any maximum of the density on a bond between two like atoms of a non-metal or metalloid to those atoms.", "The values leave out spin–orbit coupling.", "The remaining notes are on the crystal's structure and ground state.", "The gap in r²SCAN+rVV10 is typically 20 to 30% too narrow, by our tests."], "values": {"mean_charges_e": {"Rb": 0.83, "Tl": 0.58, "Ge": 1.29, "Se": -0.81, "S": -0.95}, "charges_of_unlike_sites_e": {"S1": -0.9, "S2": -0.99}, "mean_basin_volumes_Å3": {"Rb": 28.4, "Tl": 31.7, "Ge": 13.7, "Se": 36.7, "S": 32.3}}, "structure": {"cell": {"a": 13.052, "b": 6.784, "c": 9.639, "beta": 124.85}, "sites": [["Rb", "4i", 0.216, 0, 0.8412], ["Tl", "4i", 0.4038, 0, 0.6113], ["Ge", "4i", 0.116, 0, 0.1867], ["Se", "4i", 0.106, 0, 0.4176], ["S", "4g", 0, 0.2468, 0], ["S", "4i", 0.3036, 0, 0.245]], "relaxed_in": "r²SCAN+rVV10", "starting_structure": "a calculated one from the Open Quantum Materials Database"}, "ground_state": {"method": "r²SCAN+rVV10", "program": "our DFT code", "energy_above_hull_meV_per_atom": 0, "magnetic_order": "none"}, "run_times": {"this_property": ["Our DFT code, r²SCAN+rVV10 single point with Bader charges (12 atoms, 120 k-points): 16 s on 16 vCPUs (Intel Xeon)."]}}